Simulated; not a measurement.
{"formula": "Na5SnP3", "space_group": "P2_1/c", "property": "band gap under pressure", "method": {"name": "r²SCAN, from cells of slightly less and more volume with the shape and atoms relaxed, at 0 K", "program": "dft", "known_error": "In our tests of r²SCAN on nine mostly stiff crystals without moments, the gap's dE/d ln V was on average 1.0 eV from the measured one and its dE/dP 7 meV per GPa, though a soft crystal's error per GPa can be many times that."}, "notes": ["The slopes leave out spin–orbit coupling, which can change them.", "The remaining notes are on the crystal's structure and ground state.", "The gap in r²SCAN is typically 20 to 30% too narrow, by our tests."], "caution": "Some of these results are doubtful; see the notes after them.", "structure": {"cell": {"a": 8.275, "b": 7.417, "c": 15.613, "beta": 121.54}, "sites": [["Na", "4e", 0.0037, 0.1611, 0.0817], ["Na", "4e", 0.092, 0.0028, 0.761], ["Na", "4e", 0.2545, 0.5202, 0.0887], ["Na", "4e", 0.3158, 0.6437, 0.7426], ["Na", "4e", 0.41, 0.0383, 0.0883], ["Sn", "4e", 0.3374, 0.1468, 0.4105], ["P", "4e", 0.0604, 0.2334, 0.9175], ["P", "4e", 0.3368, 0.703, 0.9295], ["P", "4e", 0.3597, 0.2441, 0.2633]], "relaxed_in": "r²SCAN", "starting_structure": "a measured one from the Crystallography Open Database"}, "values": {"gap_slope_with_pressure_meV_per_GPa": null, "gap_slope_with_log_volume_eV": null, "least_direct_gap_slope_with_log_volume_eV": -3.03, "hydrostatic_bulk_modulus_GPa": 32.1}, "ground_state": {"method": "r²SCAN", "program": "dft", "energy_above_hull_meV_per_atom": 0, "band_gap_eV": 1.54, "band_gap_with_spin_orbit_eV": 1.54, "magnetic_order": "none"}, "notes_on_the_results": {"notes": ["With 2% less and more volume (steps of 0.02 in ln V), and the shape and atoms relaxed, the pressure changes by +0.67 and −0.61 GPa, which is a bulk modulus of 32.1 GPa. Each 1% of volume changes a by 0.25%, b by 0.44% and c by 0.33%, and the angles too.", "The r²SCAN gap changes by +38 meV when squeezed and by −60 meV when stretched. Those make no single slope, as the bottom of the conduction bands moves to another k-point when squeezed. The squeezed side alone gives a dE/d ln V of −1.90 eV and the stretched side −3.01, and neither counts as a result.", "The least direct gap changes by +61 meV when squeezed and by −60 meV when stretched, so its dE/d ln V is −3.03 eV and its dE/dP is 94.5 meV per GPa."]}, "run_times": {"this_property": ["r²SCAN relaxation in a fixed cell, 7 runs (36 atoms, 48 k-points): from 22 s (1 step) to 1.9 min (5 steps) on 16 vCPUs, summing to 6.8 min.", "r²SCAN single point with band energies, 3 runs (36 atoms, 18 k-points, bands at 21 k-points): 8 to 21 s each on 16 vCPUs, summing to 45 s.", "Together these used 2.0 vCPU-hours."]}}